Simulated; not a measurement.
{"series": "recombinative desorption, as the cover of the other sites changes (reaction: H* + H* → H₂(g); crystal: Ge; face: (001)-2×1; at neighbouring atoms of two dimers in one row (Ge–H and Si–H))", "what_changes": "the cover of the other sites", "about": "These values are gathered from the members' own records, and the series may have further members that aren't given here. A pair of members is compared in the methods that have both. The methods disagree on it if two put it in opposite orders, each by more than any stated margin, and it's otherwise too close to tell if one is within that margin. Signs are counted likewise. A percentage is null where the mean size is within the margin. Agreement between methods doesn't show that they're right.", "quantities": [{"quantity": "the barrier from the lowest earlier minimum on the surface to the saddle, in eV", "methods_and_checks": [{"for": ["H"], "about": "Plane-wave PAW DFT on slabs in the DFT code, with no zero-point terms. A learned potential proposed the structures, r²SCAN+rVV10 converged them, and any other method is a single point on those. This sort of step missed our check against measurements. Against 6 measured barriers to the desorption of H₂ from Si, Ge and diamond, and of HCl and HBr from Ge, with zero-point terms added and the lowest of our mechanisms for each, r²SCAN+rVV10 was off by 0.33 eV on average (15% of their mean size), and too high in 4. On the same structures the error was 0.34 eV (15%) in HSE06-D3(BJ), 0.43 eV (19%) in rev-vdW-DF2, 0.49 eV (21%) in RPBE. Of 8 differences over 0.3 eV between those cases, r²SCAN+rVV10 had the right sign in 8, and was off by 0.63 eV (39%) on average. Most of the references rest on desorption peaks with an assumed prefactor, and are uncertain by about 15%. The largest misses, on diamond, are each for one mechanism. RPBE has no dispersion term, so can put a state that dispersion binds, as it does a large adsorbed molecule, far too high. The methods' agreement is therefore also counted without it. A value “on a cluster” is a hybrid's on the slab, corrected to the named method on a cluster that is cut from it, and so isn't independent of that hybrid's."}, {"for": ["none"], "about": "Plane-wave PAW DFT on slabs in the DFT code, with no zero-point terms. A learned potential proposed the structures, r²SCAN+rVV10 converged them, and any other method is a single point on those. This sort of step missed our check against measurements. Against 6 measured barriers to the desorption of H₂ from Si, Ge and diamond, and of HCl and HBr from Ge, with zero-point terms added and the lowest of our mechanisms for each, r²SCAN+rVV10 was off by 0.33 eV on average (15% of their mean size), and too high in 4. On the same structures the error was 0.34 eV (15%) in HSE06-D3(BJ), 0.43 eV (19%) in rev-vdW-DF2, 0.49 eV (21%) in RPBE. Of 8 differences over 0.3 eV between those cases, r²SCAN+rVV10 had the right sign in 8, and was off by 0.63 eV (39%) on average. Most of the references rest on desorption peaks with an assumed prefactor, and are uncertain by about 15%. The largest misses, on diamond, are each for one mechanism. RPBE has no dispersion term, so can put a state that dispersion binds, as it does a large adsorbed molecule, far too high. The methods' agreement is therefore also counted without it."}], "members": [{"member": "H", "r²SCAN+rVV10": 1.99, "HSE06-D3(BJ)": 2.01, "rev-vdW-DF2": 1.64, "RPBE": 1.7, "ωB97M-V on a cluster": 2.51}, {"member": "none", "note": "Its own record lists a doubt.", "r²SCAN+rVV10": 1.8, "HSE06-D3(BJ)": 1.81, "rev-vdW-DF2": 1.53, "RPBE": 1.56}], "agreement": {"margin": 0.03, "all methods but RPBE and ωB97M-V on a cluster": {"on_each_member's_sign": {"agree": 2, "disagree": 0}, "on_each_pair's_order": {"agree": 1, "disagree": 0}}, "all methods": {"on_each_member's_sign": {"agree": 2, "disagree": 0}, "on_each_pair's_order": {"agree": 1, "disagree": 0}}, "HSE06-D3(BJ) against r²SCAN+rVV10": {"on_each_member's_sign": {"agree": 2, "disagree": 0}, "on_each_pair's_order": {"agree": 1, "disagree": 0}, "mean_difference": 0.015, "mean_absolute_difference_as_percent_of_the_mean_size": 0.8, "mean_absolute_difference_in_changes_between_members_as_percent_of_their_mean_size": 5.3}, "rev-vdW-DF2 against r²SCAN+rVV10": {"on_each_member's_sign": {"agree": 2, "disagree": 0}, "on_each_pair's_order": {"agree": 1, "disagree": 0}, "mean_difference": -0.31, "mean_absolute_difference_as_percent_of_the_mean_size": 16.4, "mean_absolute_difference_in_changes_between_members_as_percent_of_their_mean_size": 42.1}, "RPBE against r²SCAN+rVV10": {"on_each_member's_sign": {"agree": 2, "disagree": 0}, "on_each_pair's_order": {"agree": 1, "disagree": 0}, "mean_difference": -0.265, "mean_absolute_difference_as_percent_of_the_mean_size": 14.0, "mean_absolute_difference_in_changes_between_members_as_percent_of_their_mean_size": 26.3}}}, {"quantity": "the largest rise on the whole way from the reactants to the products, any desorption included, in eV", "methods_and_checks": [{"for": ["H"], "about": "Plane-wave PAW DFT on slabs in the DFT code, with no zero-point terms. A learned potential proposed the structures, r²SCAN+rVV10 converged them, and any other method is a single point on those. This sort of step missed our check against measurements. Against 6 measured barriers to the desorption of H₂ from Si, Ge and diamond, and of HCl and HBr from Ge, with zero-point terms added and the lowest of our mechanisms for each, r²SCAN+rVV10 was off by 0.33 eV on average (15% of their mean size), and too high in 4. On the same structures the error was 0.34 eV (15%) in HSE06-D3(BJ), 0.43 eV (19%) in rev-vdW-DF2, 0.49 eV (21%) in RPBE. Of 8 differences over 0.3 eV between those cases, r²SCAN+rVV10 had the right sign in 8, and was off by 0.63 eV (39%) on average. Most of the references rest on desorption peaks with an assumed prefactor, and are uncertain by about 15%. The largest misses, on diamond, are each for one mechanism. RPBE has no dispersion term, so can put a state that dispersion binds, as it does a large adsorbed molecule, far too high. The methods' agreement is therefore also counted without it. A value “on a cluster” is a hybrid's on the slab, corrected to the named method on a cluster that is cut from it, and so isn't independent of that hybrid's."}, {"for": ["none"], "about": "Plane-wave PAW DFT on slabs in the DFT code, with no zero-point terms. A learned potential proposed the structures, r²SCAN+rVV10 converged them, and any other method is a single point on those. This sort of step missed our check against measurements. Against 6 measured barriers to the desorption of H₂ from Si, Ge and diamond, and of HCl and HBr from Ge, with zero-point terms added and the lowest of our mechanisms for each, r²SCAN+rVV10 was off by 0.33 eV on average (15% of their mean size), and too high in 4. On the same structures the error was 0.34 eV (15%) in HSE06-D3(BJ), 0.43 eV (19%) in rev-vdW-DF2, 0.49 eV (21%) in RPBE. Of 8 differences over 0.3 eV between those cases, r²SCAN+rVV10 had the right sign in 8, and was off by 0.63 eV (39%) on average. Most of the references rest on desorption peaks with an assumed prefactor, and are uncertain by about 15%. The largest misses, on diamond, are each for one mechanism. RPBE has no dispersion term, so can put a state that dispersion binds, as it does a large adsorbed molecule, far too high. The methods' agreement is therefore also counted without it."}], "members": [{"member": "H", "r²SCAN+rVV10": 1.99, "HSE06-D3(BJ)": 2.02, "rev-vdW-DF2": 1.78, "RPBE": 1.7, "ωB97M-V on a cluster": 2.51}, {"member": "none", "note": "Its own record lists a doubt.", "r²SCAN+rVV10": 1.8, "HSE06-D3(BJ)": 1.81, "rev-vdW-DF2": 1.53, "RPBE": 1.56}], "agreement": {"margin": 0.03, "all methods but RPBE and ωB97M-V on a cluster": {"on_each_member's_sign": {"agree": 2, "disagree": 0}, "on_each_pair's_order": {"agree": 1, "disagree": 0}}, "all methods": {"on_each_member's_sign": {"agree": 2, "disagree": 0}, "on_each_pair's_order": {"agree": 1, "disagree": 0}}, "HSE06-D3(BJ) against r²SCAN+rVV10": {"on_each_member's_sign": {"agree": 2, "disagree": 0}, "on_each_pair's_order": {"agree": 1, "disagree": 0}, "mean_difference": 0.02, "mean_absolute_difference_as_percent_of_the_mean_size": 1.1, "mean_absolute_difference_in_changes_between_members_as_percent_of_their_mean_size": 10.5}, "rev-vdW-DF2 against r²SCAN+rVV10": {"on_each_member's_sign": {"agree": 2, "disagree": 0}, "on_each_pair's_order": {"agree": 1, "disagree": 0}, "mean_difference": -0.24, "mean_absolute_difference_as_percent_of_the_mean_size": 12.7, "mean_absolute_difference_in_changes_between_members_as_percent_of_their_mean_size": 31.6}, "RPBE against r²SCAN+rVV10": {"on_each_member's_sign": {"agree": 2, "disagree": 0}, "on_each_pair's_order": {"agree": 1, "disagree": 0}, "mean_difference": -0.265, "mean_absolute_difference_as_percent_of_the_mean_size": 14.0, "mean_absolute_difference_in_changes_between_members_as_percent_of_their_mean_size": 26.3}}}, {"quantity": "the reaction energy, in eV", "methods_and_checks": [{"for": ["H"], "about": "Plane-wave PAW DFT on slabs in the DFT code, with no zero-point terms. A learned potential proposed the structures, r²SCAN+rVV10 converged them, and any other method is a single point on those. This sort of step missed our check against measurements. Against 6 measured barriers to the desorption of H₂ from Si, Ge and diamond, and of HCl and HBr from Ge, with zero-point terms added and the lowest of our mechanisms for each, r²SCAN+rVV10 was off by 0.33 eV on average (15% of their mean size), and too high in 4. On the same structures the error was 0.34 eV (15%) in HSE06-D3(BJ), 0.43 eV (19%) in rev-vdW-DF2, 0.49 eV (21%) in RPBE. Of 8 differences over 0.3 eV between those cases, r²SCAN+rVV10 had the right sign in 8, and was off by 0.63 eV (39%) on average. Most of the references rest on desorption peaks with an assumed prefactor, and are uncertain by about 15%. The largest misses, on diamond, are each for one mechanism. RPBE has no dispersion term, so can put a state that dispersion binds, as it does a large adsorbed molecule, far too high. The methods' agreement is therefore also counted without it. A value “on a cluster” is a hybrid's on the slab, corrected to the named method on a cluster that is cut from it, and so isn't independent of that hybrid's."}, {"for": ["none"], "about": "Plane-wave PAW DFT on slabs in the DFT code, with no zero-point terms. A learned potential proposed the structures, r²SCAN+rVV10 converged them, and any other method is a single point on those. This sort of step missed our check against measurements. Against 6 measured barriers to the desorption of H₂ from Si, Ge and diamond, and of HCl and HBr from Ge, with zero-point terms added and the lowest of our mechanisms for each, r²SCAN+rVV10 was off by 0.33 eV on average (15% of their mean size), and too high in 4. On the same structures the error was 0.34 eV (15%) in HSE06-D3(BJ), 0.43 eV (19%) in rev-vdW-DF2, 0.49 eV (21%) in RPBE. Of 8 differences over 0.3 eV between those cases, r²SCAN+rVV10 had the right sign in 8, and was off by 0.63 eV (39%) on average. Most of the references rest on desorption peaks with an assumed prefactor, and are uncertain by about 15%. The largest misses, on diamond, are each for one mechanism. RPBE has no dispersion term, so can put a state that dispersion binds, as it does a large adsorbed molecule, far too high. The methods' agreement is therefore also counted without it."}], "members": [{"member": "H", "r²SCAN+rVV10": 1.98, "HSE06-D3(BJ)": 2.02, "rev-vdW-DF2": 1.78, "RPBE": 1.66}, {"member": "none", "note": "Its own record lists a doubt.", "r²SCAN+rVV10": 1.38, "HSE06-D3(BJ)": 1.3, "rev-vdW-DF2": 1.01, "RPBE": 0.86}], "agreement": {"margin": 0.03, "all methods but RPBE": {"on_each_member's_sign": {"agree": 2, "disagree": 0}, "on_each_pair's_order": {"agree": 1, "disagree": 0}}, "all methods": {"on_each_member's_sign": {"agree": 2, "disagree": 0}, "on_each_pair's_order": {"agree": 1, "disagree": 0}}, "HSE06-D3(BJ) against r²SCAN+rVV10": {"on_each_member's_sign": {"agree": 2, "disagree": 0}, "on_each_pair's_order": {"agree": 1, "disagree": 0}, "mean_difference": -0.02, "mean_absolute_difference_as_percent_of_the_mean_size": 3.6, "mean_absolute_difference_in_changes_between_members_as_percent_of_their_mean_size": 20.0}, "rev-vdW-DF2 against r²SCAN+rVV10": {"on_each_member's_sign": {"agree": 2, "disagree": 0}, "on_each_pair's_order": {"agree": 1, "disagree": 0}, "mean_difference": -0.285, "mean_absolute_difference_as_percent_of_the_mean_size": 17.0, "mean_absolute_difference_in_changes_between_members_as_percent_of_their_mean_size": 28.3}, "RPBE against r²SCAN+rVV10": {"on_each_member's_sign": {"agree": 2, "disagree": 0}, "on_each_pair's_order": {"agree": 1, "disagree": 0}, "mean_difference": -0.42, "mean_absolute_difference_as_percent_of_the_mean_size": 25.0, "mean_absolute_difference_in_changes_between_members_as_percent_of_their_mean_size": 33.3}}}]}